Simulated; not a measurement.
{"formula": "Sc2Mg5Al", "space_group": "Amm2", "property": "plasma frequency and Fermi velocity", "method": {"name": "r²SCAN", "program": "The DFT code and BoltzTraP2 26.3.1", "known_error": "In our tests on 28 metals, its plasma frequencies missed the measured ones by 13% in the median and were mostly too high, most of all in the magnets Fe and FeSn, at 1.7 and 2.6 times the measured."}, "notes": ["BoltzTraP2 interpolated the bands from 520 irreducible k-points. The sums over the Fermi surface are at 300 K, without spin–orbit coupling. The plasma frequency is Drude's, unscreened. All electrons are taken to have one mean free path λ, which isn't calculated. Correlations that make electrons heavier are left out."], "values": {"plasma_frequency_eV": 3.53, "rms_fermi_velocity_1e5_m_per_s": 4.15, "resistivity_times_mean_free_path_1e-16_ohm_m2": 18.4, "lowest_plasma_frequency_eV": 3.4, "highest_plasma_frequency_eV": 3.7, "resistivity_times_mean_free_path_along_best_axis_1e-16_ohm_m2": 16.3, "resistivity_times_mean_free_path_along_worst_axis_1e-16_ohm_m2": 21.1}, "structure": {"cell": {"a": 4.98, "b": 6.197, "c": 11.179}, "sites": [["Sc", "2a", 0, 0, 0], ["Sc", "2b", 0.5, 0, 0.3512], ["Mg", "2a", 0, 0, 0.5107], ["Mg", "4d", 0, 0.2497, 0.7572], ["Mg", "4e", 0.5, 0.2499, 0.5986], ["Al", "2b", 0.5, 0, 0.8505]], "relaxed_in": "r²SCAN", "starting_structure": "a calculated one from the Open Quantum Materials Database"}, "ground_state": {"method": "r²SCAN", "program": "dft", "energy_above_hull_meV_per_atom": 49, "magnetic_order": "none"}, "notes_on_the_results": {"notes": ["The plasma frequency is 3.70 eV along b, 3.47 along a and 3.40 along c, with a root mean square of 3.53. On their own k-mesh, these sums have 0.60 states per eV and atom at the Fermi level.", "The resistivity times λ is 16.3 × 10⁻¹⁶ Ω m² along a, 18.4 along b and 21.1 along c, with a harmonic mean of 18.4."]}, "run_times": {"this_property": ["r²SCAN single point with band energies (8 atoms, 280 k-points, bands at 80 k-points): 18 s on 4 vCPUs (AMD EPYC).", "r²SCAN single point with band energies, 4 runs (8 atoms, 280 k-points): from 12 s (bands at 204 k-points) to 16 s (bands at 520 k-points) on 16 vCPUs (AMD EPYC), summing to 58 s.", "BoltzTraP2, band interpolation and Boltzmann transport, 3 runs (8 atoms, 6 bands): from 6 s (80 irreducible k-points) to 7 s (520 irreducible k-points) on 4 vCPUs (AMD EPYC), summing to 19 s.", "Together these used 18 vCPU-minutes."]}}